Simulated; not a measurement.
{"material": "amorphous Si₀.₆Hf₀.₄O₁.₄₅N₀.₃₆ on monolayer WS₂", "family": "amorphous insulators on monolayer channels", "design": {"channel": "WS2", "host": "Si", "guest": "Hf", "share": 0.4, "nitrogen": 0.2}, "what": "one periodic stack of amorphous Si₀.₆Hf₀.₄O₁.₄₅N₀.₃₆ and monolayer WS₂, with two interfaces", "formula": "Hf17W12H8N16O66S24Si26", "method": "A stack is periodic, with one perfect trigonal prismatic sheet of 12 formula units between the two faces of a film of the insulator. The film was melted and quenched alone by the learned potential PET-MAD, with every mass set to 25 u, and four hydrogens on each face, which extra anions balance (two H₂O in an oxide). Restraints kept it within 21 Å, the anions apart, and each hydrogen on an anion near its face. That potential, with D3's dispersion, laid the sheet on the film and set the stack's height. Then r²SCAN+rVV10 relaxed its atoms for up to about eight steps at Γ, and r²SCAN at one other k-point lined up the sheet and the film's middle by the potentials at their atoms. The insulator's edges are medians over 6 cells of the glass alone, which PET-MAD quenched and r²SCAN relaxed. They are from PBE0 with 1/ε∞ of exact exchange, in one snapshot of PET-MAD's zero-point and 300 K vibrations. The sheet is cut from the 2H crystal, as r²SCAN+rVV10 relaxes that. Its edges are the free sheet's in HSE06, each moved as spin–orbit coupling moves r²SCAN's. The code is our DFT code, but for the crystal, the spin–orbit shifts and the glass's ε∞, which are VASP's.", "check_against_measurements": {"summary": "This method failed its check, against 20 barriers for holes by photoemission on MoS₂ and WS₂ of one or more layers. A change of insulator was 1.31 eV off (root mean square), where 0.5 was allowed and predicting no change gives 1.28. The values were 1.0 eV off, and the worst, one each of TiO₂ and ZnO, 2.5 eV. Three changes of channel on silica were 0.95 eV off, against 0.57. Six conduction edges by internal photoemission were from 0.4 eV too low to 1.4 eV too high. These figures are from before hydrogen was tethered to the anions in the melt. The channel's gap, which the barrier for electrons subtracts, is unchecked, as are the density, the permittivity and the bonds.", "properties": {}}, "caveats": ["The barriers rest on the dipoles of the film's faces, which the potential and the assumed amount of hydrogen set, and the standard errors leave that out. The potential feels no long-range field, and nothing keeps a film unpolarised. So a stack's barriers are for the film's middle, between faces whose own can differ by 2 eV. An insulator that is grown on a sheet may meet it quite differently, and its screening of the sheet's gap isn't included.", "A stack has a gap if r²SCAN gives it over 0.3 eV at its one k-point. The others are averaged in, and the mean is unsound if they are the majority.", "By our own rule, a cell is partly crystallised if its cations' strongest Bragg peak is over half a perfect crystal's. Glassy ones have 0.15 to 0.4 of it, and some lie between.", "The hybrid's gaps of these glasses can miss those of real films by about 2 eV either way. Silica's is 9.9 eV against a measured 8.9 (Afanas'ev and Stesmans, 2000).", "The quick quench leaves defects in some films, such as molecules of water, or silicon with under four anions."], "against_photoemission": "This very pair wasn't compared. In the check's SiO₂ on monolayer WS₂, the barrier for holes is 0.97 eV above one group's measured value. In the check's SiO₂ on multilayer WS₂, the insulator's conduction edge over the channel's valence edge is 0.59 eV above one group's measured value, and the barrier for holes is 0.85 eV above one group's measured value. Nitrogen moves the valence edge, and this design may miss by another amount.", "this_stack": {"electron_barrier_ev": 1.825, "hole_barrier_ev": 2.389, "r2scan_gap_at_one_k_point_ev": 2.447}, "mean_of_all_stacks": {"electron_barrier_ev": 1.906, "hole_barrier_ev": 2.307, "percent_with_a_gap": 93.75}, "partly_crystallised": false, "strongest_bragg_peak_of_the_cations": 0.212, "closest_pair_across_without_hydrogen": {"atoms": "S–O", "angstrom": 3.15}, "hydrogens_on_no_anion": 0, "oxygens_with_two_or_more_hydrogens": 0, "silicons_with_under_four_anions": 0, "quench_ps": 14.4, "structure_from_learned_potential": {"lattice_angstrom": [[10.97, 0.0, 0.0], [-5.485, 9.5, 0.0], [0.0, 0.0, 26.351]], "sites_fractional": [["W", 0.157, 0.679, 0.0599], ["S", 0.8259, 0.3469, 0.0002], ["S", 0.8249, 0.3465, 0.1186], ["W", 0.3246, 0.0135, 0.0599], ["S", 0.9916, 0.6798, 0.0001], ["S", 0.9905, 0.6796, 0.1189], ["W", 0.1581, 0.1796, 0.0595], ["S", 0.8257, 0.8468, 0.9994], ["S", 0.8232, 0.8456, 0.1182], ["W", 0.324, 0.5127, 0.0585], ["S", 0.9924, 0.1804, 0.9999], ["S", 0.9912, 0.1797, 0.1186], ["W", 0.4918, 0.8478, 0.0584], ["S", 0.1576, 0.5137, 0.9997], ["S", 0.1589, 0.513, 0.1186], ["W", 0.4917, 0.3463, 0.0591], ["S", 0.1585, 0.013, 0.0003], ["S", 0.1575, 0.0131, 0.119], ["W", 0.6585, 0.6796, 0.0582], ["S", 0.3247, 0.3454, 0.9998], ["S", 0.3254, 0.3475, 0.1183], ["W", 0.825, 0.0131, 0.0589], ["S", 0.4912, 0.68, 0.999], ["S", 0.4912, 0.6814, 0.116], ["W", 0.659, 0.1798, 0.059], ["S", 0.3221, 0.8465, 0.0013], ["S", 0.3256, 0.8465, 0.1188], ["W", 0.8251, 0.5132, 0.0593], ["S", 0.4917, 0.1788, 0.0001], ["S", 0.4932, 0.1807, 0.1185], ["W", 0.9912, 0.8461, 0.0594], ["S", 0.6584, 0.5118, 0.9995], ["S", 0.6582, 0.5139, 0.1181], ["W", 0.9922, 0.3468, 0.0594], ["S", 0.659, 0.014, 0.9992], ["S", 0.6584, 0.0132, 0.118], ["N", 0.3948, 0.5622, 0.3915], ["O", 0.6331, 0.71, 0.8406], ["O", 0.9878, 0.9737, 0.6967], ["O", 0.9802, 0.5757, 0.4182], ["Si", 0.6255, 0.1943, 0.4332], ["Si", 0.8935, 0.9754, 0.2923], ["O", 0.4571, 0.4294, 0.6637], ["O", 0.8704, 0.7512, 0.4129], ["Hf", 0.8324, 0.282, 0.8358], ["O", 0.6242, 0.6368, 0.3332], ["Hf", 0.74, 0.0526, 0.5344], ["O", 0.9448, 0.2028, 0.5294], ["Hf", 0.9828, 0.8606, 0.7538], ["Si", 0.1517, 0.5447, 0.6297], ["Si", 0.5726, 0.623, 0.3906], ["O", 0.6638, 0.7941, 0.4143], ["Si", 0.0698, 0.6082, 0.8134], ["N", 0.5667, 0.8407, 0.6839], ["Si", 0.8912, 0.0794, 0.7991], ["O", 0.5667, 0.1081, 0.3772], ["O", 0.7791, 0.5299, 0.2469], ["O", 0.7752, 0.7508, 0.7513], ["Si", 0.2561, 0.9465, 0.49], ["N", 0.4311, 0.8457, 0.8943], ["Si", 0.9775, 0.8122, 0.3637], ["Si", 0.1497, 0.1167, 0.3182], ["N", 0.1339, 0.8266, 0.377], ["O", 0.5774, 0.7088, 0.609], ["O", 0.0024, 0.284, 0.6909], ["O", 0.5309, 0.2394, 0.4653], ["Si", 0.6421, 0.6465, 0.7863], ["O", 0.6695, 0.5147, 0.7943], ["N", 0.7678, 0.0556, 0.8432], ["Si", 0.2054, 0.6584, 0.2836], ["N", 0.7575, 0.3368, 0.7712], ["N", 0.3674, 0.9733, 0.639], ["O", 0.4425, 0.8323, 0.3664], ["Si", 0.7965, 0.828, 0.4587], ["O", 0.1641, 0.8873, 0.7186], ["O", 0.2849, 0.1478, 0.6676], ["O", 0.9735, 0.9902, 0.8025], ["Si", 0.3584, 0.8641, 0.591], ["O", 0.884, 0.4318, 0.3175], ["O", 0.6119, 0.524, 0.4236], ["Si", 0.8311, 0.4535, 0.6573], ["O", 0.806, 0.5385, 0.7029], ["O", 0.6643, 0.0799, 0.4602], ["O", 0.497, 0.263, 0.7292], ["N", 0.1816, 0.5823, 0.341], ["N", 0.5159, 0.5777, 0.2245], ["O", 0.9727, 0.4822, 0.8523], ["O", 0.2531, 0.6991, 0.6038], ["O", 0.1177, 0.4315, 0.5846], ["O", 0.2275, 0.2868, 0.5394], ["Hf", 0.5958, 0.8674, 0.851], ["Hf", 0.4621, 0.6119, 0.6819], ["Si", 0.6227, 0.8799, 0.6236], ["N", 0.9968, 0.2543, 0.7992], ["O", 0.3163, 0.308, 0.438], ["O", 0.2741, 0.0768, 0.317], ["Si", 0.6132, 0.9473, 0.7349], ["Si", 0.6333, 0.2381, 0.7267], ["Hf", 0.9217, 0.0901, 0.6682], ["Si", 0.3203, 0.6664, 0.3815], ["Hf", 0.4202, 0.3213, 0.5002], ["O", 0.3427, 0.9867, 0.437], ["O", 0.4558, 0.5237, 0.5127], ["N", 0.1858, 0.2574, 0.3528], ["Hf", 0.9617, 0.3992, 0.3795], ["Hf", 0.2244, 0.1244, 0.586], ["N", 0.9904, 0.9716, 0.3471], ["O", 0.2758, 0.3156, 0.7385], ["O", 0.2522, 0.6911, 0.4336], ["O", 0.7903, 0.4943, 0.6028], ["O", 0.7014, 0.2411, 0.5553], ["O", 0.0599, 0.6336, 0.2571], ["O", 0.9007, 0.6899, 0.3196], ["O", 0.1087, 0.7993, 0.4784], ["O", 0.879, 0.4857, 0.5088], ["O", 0.4395, 0.2307, 0.5771], ["O", 0.5273, 0.8547, 0.7828], ["O", 0.1197, 0.3722, 0.4206], ["Si", 0.2695, 0.3863, 0.3973], ["O", 0.2381, 0.076, 0.5105], ["Hf", 0.795, 0.5425, 0.4515], ["O", 0.0458, 0.1042, 0.2691], ["O", 0.5012, 0.5981, 0.7523], ["O", 0.8326, 0.8474, 0.2523], ["O", 0.6407, 0.4552, 0.526], ["Hf", 0.6718, 0.9904, 0.3788], ["Si", 0.794, 0.5063, 0.7645], ["O", 0.1688, 0.7613, 0.8381], ["Si", 0.1251, 0.7255, 0.4274], ["Hf", 0.6963, 0.6488, 0.2651], ["N", 0.701, 0.2788, 0.6654], ["N", 0.8645, 0.1762, 0.3825], ["Si", 0.0873, 0.2819, 0.563], ["Hf", 0.6268, 0.6461, 0.5431], ["O", 0.2961, 0.8423, 0.2889], ["Si", 0.2238, 0.9679, 0.6666], ["N", 0.5406, 0.9422, 0.5835], ["O", 0.2878, 0.6254, 0.2402], ["O", 0.7911, 0.0288, 0.7409], ["O", 0.6976, 0.2468, 0.8917], ["Hf", 0.341, 0.9687, 0.3609], ["Si", 0.9079, 0.5651, 0.2847], ["Hf", 0.1316, 0.3781, 0.7468], ["O", 0.0021, 0.5166, 0.6527], ["O", 0.7993, 0.7075, 0.4968], ["O", 0.5738, 0.0715, 0.7326], ["Si", 0.7566, 0.412, 0.549], ["O", 0.1454, 0.5568, 0.7734], ["O", 0.9183, 0.9893, 0.4552], ["O", 0.2542, 0.5382, 0.6744], ["O", 0.121, 0.9346, 0.6166], ["O", 0.697, 0.8504, 0.509], ["N", 0.7877, 0.0034, 0.608], ["O", 0.95, 0.64, 0.7833], ["O", 0.3234, 0.9045, 0.5361], ["Hf", 0.0163, 0.1499, 0.4074], ["Si", 0.3819, 0.2949, 0.7023], ["Hf", 0.549, 0.1507, 0.6124], ["O", 0.0771, 0.1774, 0.6108], ["O", 0.7644, 0.3474, 0.4183], ["O", 0.7521, 0.9739, 0.3131], ["H", 0.4537, 0.4755, 0.2141], ["H", 0.3647, 0.6063, 0.2464], ["H", 0.2613, 0.8802, 0.2633], ["H", 0.5141, 0.6363, 0.1948], ["H", 0.6859, 0.318, 0.9084], ["H", 0.3684, 0.7634, 0.917], ["H", 0.2638, 0.7911, 0.8504], ["H", 0.4342, 0.933, 0.9087]]}, "structure_after_r2scan": {"lattice_angstrom": [[10.97, 0.0, 0.0], [-5.485, 9.5, 0.0], [0.0, 0.0, 26.351]], "sites_fractional": [["W", 0.2022, 0.7716, 0.0573], ["S", 0.8684, 0.438, 0.9973], ["S", 0.8697, 0.4381, 0.1166], ["W", 0.3688, 0.1057, 0.0577], ["S", 0.0358, 0.7717, 0.9976], ["S", 0.0357, 0.7713, 0.117], ["W", 0.2014, 0.2709, 0.0567], ["S", 0.8691, 0.938, 0.9977], ["S", 0.8695, 0.9388, 0.117], ["W", 0.3687, 0.6049, 0.0569], ["S", 0.0346, 0.2708, 0.9972], ["S", 0.0355, 0.2719, 0.1165], ["W", 0.5361, 0.9389, 0.0574], ["S", 0.2024, 0.6055, 0.9972], ["S", 0.2018, 0.6044, 0.1164], ["W", 0.5361, 0.4387, 0.0573], ["S", 0.2022, 0.1043, 0.9976], ["S", 0.2017, 0.1053, 0.117], ["W", 0.7033, 0.7716, 0.0576], ["S", 0.3692, 0.4382, 0.9974], ["S", 0.3672, 0.437, 0.1159], ["W", 0.8685, 0.1047, 0.0572], ["S", 0.5376, 0.7724, 0.998], ["S", 0.5355, 0.7717, 0.1165], ["W", 0.7025, 0.2714, 0.0571], ["S", 0.3693, 0.9401, 0.9985], ["S", 0.3688, 0.9383, 0.1171], ["W", 0.8694, 0.6048, 0.0571], ["S", 0.5354, 0.2719, 0.9979], ["S", 0.5364, 0.2724, 0.117], ["W", 0.0357, 0.9381, 0.0574], ["S", 0.7028, 0.6052, 0.9977], ["S", 0.7037, 0.605, 0.1169], ["W", 0.0355, 0.4382, 0.0567], ["S", 0.702, 0.1043, 0.9976], ["S", 0.7027, 0.1053, 0.117], ["N", 0.3814, 0.5351, 0.3924], ["O", 0.6186, 0.6839, 0.8426], ["O", 0.9696, 0.9424, 0.6964], ["O", 0.9675, 0.5484, 0.4187], ["Si", 0.612, 0.1664, 0.4339], ["Si", 0.8818, 0.9504, 0.294], ["O", 0.4488, 0.4062, 0.6641], ["O", 0.8568, 0.7228, 0.4137], ["Hf", 0.8232, 0.2601, 0.8366], ["O", 0.6095, 0.6085, 0.3338], ["Hf", 0.7299, 0.0248, 0.5348], ["O", 0.9357, 0.1754, 0.5292], ["Hf", 0.9714, 0.8362, 0.7546], ["Si", 0.1406, 0.5192, 0.6306], ["Si", 0.5584, 0.5939, 0.3915], ["O", 0.6488, 0.7634, 0.4157], ["Si", 0.0595, 0.5857, 0.8126], ["N", 0.5573, 0.817, 0.6851], ["Si", 0.8814, 0.0556, 0.8], ["O", 0.5542, 0.0808, 0.3778], ["O", 0.7603, 0.5018, 0.2483], ["O", 0.7629, 0.7275, 0.7536], ["Si", 0.2434, 0.9201, 0.4902], ["N", 0.4167, 0.8334, 0.8914], ["Si", 0.9647, 0.7842, 0.3646], ["Si", 0.137, 0.0905, 0.3199], ["N", 0.1214, 0.7993, 0.3779], ["O", 0.5683, 0.6849, 0.6107], ["O", 0.9958, 0.26, 0.6915], ["O", 0.5187, 0.2123, 0.4663], ["Si", 0.6293, 0.6218, 0.7882], ["O", 0.6577, 0.4902, 0.7953], ["N", 0.7582, 0.0322, 0.844], ["Si", 0.1884, 0.6289, 0.2837], ["N", 0.7478, 0.3137, 0.7717], ["N", 0.3562, 0.9464, 0.6398], ["O", 0.4299, 0.8049, 0.3673], ["Si", 0.7814, 0.7981, 0.4597], ["O", 0.1545, 0.8663, 0.7202], ["O", 0.276, 0.124, 0.6675], ["O", 0.9652, 0.9677, 0.8029], ["Si", 0.3461, 0.8378, 0.5914], ["O", 0.8671, 0.4034, 0.3188], ["O", 0.5975, 0.4936, 0.4242], ["Si", 0.8202, 0.4279, 0.6582], ["O", 0.7922, 0.5139, 0.703], ["O", 0.6516, 0.0522, 0.4606], ["O", 0.4868, 0.2379, 0.7293], ["N", 0.168, 0.5562, 0.3416], ["N", 0.5102, 0.5771, 0.2232], ["O", 0.964, 0.4599, 0.8518], ["O", 0.2385, 0.6725, 0.6034], ["O", 0.1033, 0.4032, 0.5861], ["O", 0.2188, 0.2632, 0.5408], ["Hf", 0.5864, 0.8448, 0.8533], ["Hf", 0.453, 0.5882, 0.683], ["Si", 0.6115, 0.8555, 0.6246], ["N", 0.9862, 0.2311, 0.7997], ["O", 0.3036, 0.2827, 0.4401], ["O", 0.2605, 0.0493, 0.318], ["Si", 0.6035, 0.9233, 0.7364], ["Si", 0.6234, 0.2133, 0.7275], ["Hf", 0.9102, 0.0651, 0.6692], ["Si", 0.3071, 0.6393, 0.3819], ["Hf", 0.4109, 0.2973, 0.5013], ["O", 0.3304, 0.9597, 0.4374], ["O", 0.4482, 0.5001, 0.5147], ["N", 0.1739, 0.2304, 0.3547], ["Hf", 0.9476, 0.3713, 0.38], ["Hf", 0.2122, 0.0962, 0.5859], ["N", 0.9788, 0.9444, 0.3483], ["O", 0.2657, 0.2901, 0.7387], ["O", 0.2398, 0.6637, 0.4343], ["O", 0.7804, 0.4684, 0.6033], ["O", 0.6909, 0.2142, 0.5565], ["O", 0.0421, 0.6041, 0.2579], ["O", 0.8862, 0.6621, 0.3205], ["O", 0.0963, 0.7721, 0.4792], ["O", 0.8678, 0.4582, 0.509], ["O", 0.4276, 0.2025, 0.5771], ["O", 0.5211, 0.8306, 0.7846], ["O", 0.1065, 0.3462, 0.4216], ["Si", 0.2573, 0.3597, 0.3987], ["O", 0.2224, 0.0484, 0.5103], ["Hf", 0.7821, 0.514, 0.4519], ["O", 0.0327, 0.0807, 0.2713], ["O", 0.4883, 0.5719, 0.7536], ["O", 0.823, 0.8229, 0.2537], ["O", 0.6308, 0.428, 0.5268], ["Hf", 0.6571, 0.9625, 0.3804], ["Si", 0.7816, 0.4823, 0.7647], ["O", 0.1575, 0.74, 0.8366], ["Si", 0.1126, 0.6977, 0.4283], ["Hf", 0.6842, 0.6264, 0.2657], ["N", 0.6911, 0.2528, 0.6661], ["N", 0.853, 0.1487, 0.3841], ["Si", 0.0769, 0.2554, 0.564], ["Hf", 0.6181, 0.6192, 0.5456], ["O", 0.2825, 0.8123, 0.2893], ["Si", 0.214, 0.9432, 0.6675], ["N", 0.5278, 0.9141, 0.5838], ["O", 0.2664, 0.5924, 0.2396], ["O", 0.7816, 0.0065, 0.7417], ["O", 0.6846, 0.2259, 0.8911], ["Hf", 0.3275, 0.9409, 0.3609], ["Si", 0.8903, 0.536, 0.2855], ["Hf", 0.1226, 0.3547, 0.7477], ["O", 0.9916, 0.4923, 0.6542], ["O", 0.786, 0.6785, 0.4973], ["O", 0.563, 0.0468, 0.7338], ["Si", 0.7467, 0.385, 0.5498], ["O", 0.135, 0.5338, 0.7726], ["O", 0.901, 0.9604, 0.4558], ["O", 0.2455, 0.5147, 0.6745], ["O", 0.1096, 0.9086, 0.6179], ["O", 0.6848, 0.8214, 0.5106], ["N", 0.776, 0.9815, 0.6086], ["O", 0.9379, 0.6155, 0.7829], ["O", 0.3116, 0.8817, 0.537], ["Hf", 0.0046, 0.1254, 0.4104], ["Si", 0.3724, 0.2707, 0.7024], ["Hf", 0.5379, 0.1239, 0.6131], ["O", 0.0635, 0.1479, 0.6109], ["O", 0.7509, 0.3194, 0.4189], ["O", 0.7397, 0.9468, 0.3152], ["H", 0.4418, 0.478, 0.2112], ["H", 0.3537, 0.5896, 0.2444], ["H", 0.2615, 0.855, 0.2611], ["H", 0.5162, 0.6432, 0.195], ["H", 0.6533, 0.2903, 0.9005], ["H", 0.3512, 0.7617, 0.9171], ["H", 0.2535, 0.7715, 0.8485], ["H", 0.4176, 0.9248, 0.8988]]}, "definitions": "The barrier for holes is the channel's valence edge less the insulator's, and that for electrons is the insulator's conduction edge less the channel's. By our own rule, the glass's valence edge passes over one filled level for every 20 anions, which in oxides usually puts it 0.2 to 0.7 eV under the highest, and with nitrogen can put it further. Its conduction edge passes over up to as many empty levels that are spread over fewer than ten atoms.", "run_times": ["r²SCAN and HSE06 on the channel in our DFT code, 2 runs (3 to 12 atoms): 22 to 28 s each on 16 vCPUs (AMD EPYC, Intel Xeon).", "melt, quench and vibrations of the glass with PET-MAD, 6 runs (113 atoms): 1,573 to 2,464 s each on 4 vCPUs (AMD EPYC, Intel Xeon).", "r²SCAN relaxation of the glass in our DFT code, 6 runs (113 atoms): 252 to 396 s each on 16 vCPUs (AMD EPYC).", "levels of the glass in our DFT code, once with HSE06 and twice with dielectric-dependent PBE0, 6 runs (113 atoms): 564 to 727 s each on 16 vCPUs (AMD EPYC, Intel Xeon).", "melt and quench of the film with PET-MAD, 16 runs (133 atoms): 2,089 to 2,672 s each on 4 vCPUs (AMD EPYC).", "relaxation of the sheet on the film with PET-MAD and D3, 16 runs (169 atoms): 329 to 897 s each on 4 vCPUs (AMD EPYC).", "r²SCAN+rVV10 relaxation of the stack in our DFT code, 16 runs (169 atoms): 70 to 171 s each on 16 vCPUs (AMD EPYC, Intel Xeon)."]}